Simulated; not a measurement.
{"formula": "Zn3InGaO6", "space_group": "R3m", "property": "surface energy and band edges", "of": {"face": "(0 1 -1 2)", "terminations": ["half a plane of In, with O at 0.50 Å and Ga at 0.76 Å beneath it as cut", "half a plane of In, with O at 0.50 Å and Zn at 0.77 Å beneath it as cut"]}, "method": {"name": "r²SCAN on a slab", "program": "dft"}, "notes": ["The cut leaves half of one plane on each side, and a face that ends in a whole plane can have very different values.", "The cut breaks 6.6 In–O (2.18 to 2.19 Å), 6.6 Zn–O (1.99 Å) and 2.2 Ga–O (1.90 Å) bonds per nm², for the two new faces together.", "The slab's two sides differ, so its energy and stress are their means, and any pair of numbers is in the order of the terminations.", "The slab is bare and stoichiometric. A learned potential (PET-OMat) chose its cut.", "The remaining notes are on the crystal's structure and ground state.", "The gap of an oxide of Zn, Cd, In or tetravalent Sn in r²SCAN is often half the real one."], "caution": "Some of these results are doubtful; see the notes after them.", "values": {"mean_surface_energy_J_per_m2": null, "ionisation_energy_eV": null, "electron_affinity_eV": null}, "structure": {"cell": {"a": 3.288, "c": 41.393}, "sites": [["Zn", "3a", 0, 0, 0], ["Zn", "3a", 0, 0, 0.1243], ["Zn", "3a", 0, 0, 0.5197], ["In", "3a", 0, 0, 0.2599], ["Ga", "3a", 0, 0, 0.3955], ["O", "3a", 0, 0, 0.0624], ["O", "3a", 0, 0, 0.1719], ["O", "3a", 0, 0, 0.3481], ["O", "3a", 0, 0, 0.4431], ["O", "3a", 0, 0, 0.5671], ["O", "3a", 0, 0, 0.9528]], "relaxed_in": "r²SCAN", "starting_structure": "a calculated one from the Materials Project", "slab": {"atoms": 132, "thickness_A": 16.9, "surface_cell": {"a": 6.58, "b": 13.93, "gamma": 90.0}}}, "ground_state": {"method": "r²SCAN", "program": "dft", "energy_above_hull_meV_per_atom": 14, "magnetic_order": "none"}, "notes_on_the_results": {"notes": ["As cut, the slab has an electric field inside, from a polar cut or from charge that passes between its sides, and it wasn't relaxed. Another termination of this face needn't have one. Such a field tilts a slab's levels, and makes its energy depend on its thickness. So its figures are unreliable, and none is given as a value."], "on_the_method": {"known_error": "None applies, since it gives no value."}}, "run_times": {"this_property": ["The learned potential PET-OMat, first guess at the structure, which DFT may not use (11 atoms): 9 s on 4 vCPUs (AMD EPYC).", "The learned potential PET-OMat, screening and relaxations of candidate slabs, 6 runs (at most 128 atoms): from 31 s (1 face) to 4.0 min (14 faces) on 16 vCPUs, summing to 11 min.", "r²SCAN single point, 23 runs: from 14 s (44 atoms, 10 k-points, cell with vacuum) to 7.0 min (132 atoms, 36 k-points, cell with vacuum) on 16 vCPUs (AMD EPYC), summing to 41 min.", "r²SCAN single point, 7 runs: from 13 s (11 atoms, 98 k-points) to 36 s (11 atoms, 234 k-points) on 4 vCPUs (AMD EPYC), summing to 2.9 min.", "r²SCAN relaxation in a fixed cell (77 atoms, 6 k-points, cell with vacuum, 5 steps): 33 s on 16 vCPUs (AMD EPYC).", "r²SCAN single point, 2 runs: 15 s (11 atoms, 120 k-points) and 7.8 min (77 atoms, 8 k-points, cell with vacuum) on 4 vCPUs (AMD EPYC).", "r²SCAN relaxation in a fixed cell, 3 runs (cell with vacuum): from 24 s (44 atoms, 10 k-points, 5 steps) to 67 s (121 atoms, 6 k-points, 5 steps) on 16 vCPUs (AMD EPYC), summing to 2.3 min.", "r²SCAN single point with band energies, 2 runs (cell with vacuum): 88 s (66 atoms, 18 k-points, bands at 29 k-points) and 2.9 min (121 atoms, 8 k-points, bands at 22 k-points) on 16 vCPUs (AMD EPYC).", "r²SCAN single point with band energies, 2 runs (11 atoms, bands at 1 k-point): 6 s (64 k-points) and 7 s (100 k-points) on 4 vCPUs (AMD EPYC).", "HSE06 single point with band energies (11 atoms, 100 k-points, bands at 1 k-point): 73 s on 16 vCPUs (Intel Xeon).", "HSE06 single point, 2 runs (cell with vacuum): 99 s (77 atoms, 3 k-points) and 1.8 min (44 atoms, 10 k-points) on 16 vCPUs (AMD EPYC).", "Together these used 18 vCPU-hours.", "These runs were for 8 cuts of its faces together."]}}